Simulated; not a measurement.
{"formula": "In5As3S3", "space_group": "Pmm2", "property": "electronic permittivity and Born charges", "method": {"name": "HSE06 perturbation theory, with the ions held, on the structure from r²SCAN+rVV10", "program": "dft", "known_error": "In our tests of HSE06 on 19 crystals without moments, the electronic permittivity was typically 2% from the measured one, and at worst 35% too low."}, "notes": ["Those differ slightly, which adds to the error of any difference between the runs, and can by itself fail a check.", "The structure's stability wasn't tested in HSE06."], "caution": "Some of these results are doubtful; see the notes after them.", "structure": {"cell": {"a": 4.167, "b": 12.451, "c": 5.933}, "sites": [["In", "1a", 0, 0, 0], ["In", "2g", 0, 0.3485, 0.0274], ["In", "2h", 0.5, 0.1768, 0.5052], ["As", "1c", 0.5, 0, 0.2634], ["As", "2g", 0, 0.1779, 0.7669], ["S", "1b", 0, 0.5, 0.7775], ["S", "2h", 0.5, 0.3461, 0.2776]], "relaxed_in": "r²SCAN+rVV10", "starting_structure": "a calculated one, made by putting other elements into a structure from the Materials Project or the Crystallography Open Database and relaxing it with the learned potential PET-OMat"}, "values": {"electronic_permittivity": null, "refractive_index": null, "principal_refractive_indices": null, "birefringence": null, "reflectance_below_the_gap": null, "electronic_polarisability_Å3_per_formula_unit": null, "electronic_permittivity_tensor": null, "born_charges_e": null}, "ground_state": {"method": "r²SCAN+rVV10", "program": "dft", "energy_above_hull_meV_per_atom": 55, "magnetic_order": "none"}, "notes_on_the_results": {"notes": ["The numbers that follow are only as calculated, and are too unsure to count as results. The response to a field didn't converge with the k-points of our usual mesh, and no finer one was run.", "Electronic permittivity ε∞, with the ions held: 7.57 along a, 6.95 along b and 7.23 along c, with a mean of 7.25. Well below the gap and above the vibrations, the mean gives a refractive index of 2.692, and the birefringence is 0.116.", "Born charges in e, as means over directions, with their range over an element's sites: In +2.22 to +3.01, As −2.11 to −2.09, S −2.42 to −2.08.", "Where the gap without exact exchange is narrow or closed, as it is here, HSE06's electronic permittivity can be far off.", "The remaining notes are on the crystal's structure and ground state.", "At its size, the gap in r²SCAN+rVV10 is typically 20 to 40% too narrow, by our tests, and can be under half the real one."]}, "run_times": {"this_property": ["HSE06 single point (11 atoms, 24 k-points): 22 s on 16 vCPUs (AMD EPYC).", "HSE06 DFPT permittivity and Born charges with their ground state (11 atoms, 24 k-points): 11 min on 32 vCPUs (AMD EPYC).", "r²SCAN DFPT permittivity and Born charges with their ground state (11 atoms, 24 k-points): 68 s on 16 vCPUs (AMD EPYC).", "r²SCAN DFPT permittivity and Born charges with their ground state (11 atoms, 150 k-points, further k-points of its own for the field's response): 65 s on 16 vCPUs (AMD EPYC).", "Together these used 6.4 vCPU-hours."]}}